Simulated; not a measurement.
{"series": "Guests making the same hops into vacancies of amorphous Ta₂N, in which only the guest changes", "guest": "Be", "host": "amorphous Ta₂N", "what": "One Be atom on a site of Ta, hopping into a vacancy of that site's element beside it. A real glass needn't diffuse by vacancies, which can close up, above all when it's warm.", "method": "Plane-wave PAW DFT in our DFT code, in neutral cells at the host's own lattice, with a Gaussian smearing of 0.1 eV and no vibrational terms. r²SCAN relaxed the atoms to about 0.025 eV/Å, and ran climbing-image elastic bands to 0.06, at the one k-point (¼, ¼, ¼) and without the program's default test that a top has only one unstable direction. Its energies are single points with a search for lower electronic states, on a shifted 2×2×2 mesh, with a smooth cutoff centred on 510 eV, and are extrapolated to no smearing. PBEsol and RPBE have the same structures, scaled to the host's volume in that functional, with no relaxation or search of their own, so a very low barrier can come out negative. They start from r²SCAN's state, or for a foreign guest from V to Ni afresh, with a moment on it.", "search": "The learned potential PET-MAD-S 1.6 tried 24 random vacancies, each with up to three of its nearest like atoms. 23 stayed open at both ends of a hop with a barrier, and each took its easiest such hop. r²SCAN ran 12 of them for the host's own atom, and these are among those that it confirmed. So they aren't a fair sample of all its sites, and probably favour that atom over a guest. A guest starts from that atom's band. The potential also relaxed three bowed paths for it, and r²SCAN ran the lowest that went another way, if that was about as low. Other neighbours' hops, and the vacancy's way back round the guest, weren't tried.", "definitions": "The substitution energy is that of exchanging a host atom for the guest, with both elements as reservoirs. It and the binding count from any lower state to which the host relaxed once its atom was put back (host_settled_by_eV). A vacancy's formation energy is against its own element too. The binding is positive where the guest makes the vacancy cheaper to form. The barrier is the path's top over its start. The activation over the host's own atom is the guest's barrier, less that atom's on the same hop and less the binding. An element's reference is its crystal, relaxed in each functional: hexagonal close-packed Be; body-centred cubic Ta. A rate is (kT/h) exp(−barrier/kT), with that prefactor assumed, for a guest that is already at the start. It ignores the hop back, and so is no rate of diffusion. Neighbours lie within 0.45 Å of the sum of the two covalent radii. Charges and volumes are Bader's, and are null where the program warned of unstable basins at or beside the guest, and for Be, whose charges proved erratic. Moments are Hirshfeld's, and in a host that is otherwise no magnet a small one on the cell alone may be an artefact. atoms_near lists those within 3.6 Å of the guest, by their x, y and z from it in Å. band is at the one k-point, and gives each image's distance of the guest from its start in Å, and its energy in eV. Of the other bands, an unfinished one was usually stopped as too high, so its top is no saddle, and one to no well ends under 0.05 eV below its top. band's_warnings are the program's own codes. estimated_change_at_a_relaxed_volume_eV comes from the pressures and the bulk modulus, and isn't included in any value.", "lab_check": "This sort of host hasn't been checked. In metallic glasses, changes between guests in the main method's mean activation over the host's own atom missed those in measured activation energies of diffusion by 105% of their size.", "known_errors": "Sites differ, and one guest's barriers in one host scatter by a median 60% of their mean. A missed path leaves a barrier too high. Twice as many bowed paths from another seed moved 48 barriers by a mean of 0.000 eV (0.0% of their mean size). Going from the one k-point to the mesh moved 1309 barriers of voids and vacancies by a mean of 0.05 eV (5% of their mean size), and a 3×3×3 mesh then moved 16 voids' barriers by a mean of 0.02 eV (1% of their mean size). VASP's r²SCAN, on the same structures, differed from 23 barriers by a mean of 0.005 eV (0.5% of their mean size). The test of a top's order left 13 voids' barriers unchanged, 12 of them in metallic glasses. Three more, in trial cells of nitrides, gave no comparison, as the repeat found a lower start. No larger cell was tried.", "the_host": {"cells": "3 periodic cells with no surface, chosen from four or five for a low energy and no strong Bragg peak, though so small a cell can be partly ordered or demixed. Learned potentials quenched them from the melt (NEP89, under 1 GPa, at about 600 K/ps; PET-MAD-S 1.6 at about 3000 K/ps), with springs to keep hot anions from pairing. The learned PET-MAD-S 1.6 annealed each briefly and kept whichever of 460 or more local disturbances, swaps of unlike atoms among them, lowered it, and r²SCAN relaxed it to about zero stress. Such a glass can still settle further, and a deposited film can be more porous, less pure or crystalline.", "atoms_in_a_cell": {"N": 36, "Ta": 72}, "in_r²SCAN_without_spin": {"density_g_cm3": 14.87, "one_cell's_rough_bulk_modulus_GPa": 240, "states_at_the_Fermi_level_per_eV_and_atom": 0.42, "mean_Bader_charges_e": {"N": -1.76, "Ta": 0.88}}}, "over_the_hops": {"on_Ta_sites": {"substitution_energy_eV": {"count": 4, "mean": {"r²SCAN": 0.74, "PBEsol": 0.86, "RPBE": 0.62}, "r²SCAN's_range": [0.42, 1.34], "r²SCAN's_standard_error": 0.21, "methods'_agreement_beyond_0.05_eV": {"on_each_member's_sign": {"agree": 4, "disagree": 0}, "on_each_pair's_order": {"agree": 5, "disagree": 0, "too_close_to_tell": 1}}}, "binding_to_the_vacancy_eV": null, "barrier_eV": {"count": 3, "mean": {"r²SCAN": 0.87, "PBEsol": 0.68, "RPBE": 0.74}, "r²SCAN's_range": [0.68, 1.19], "r²SCAN's_standard_error": 0.16, "methods'_agreement_beyond_0.05_eV": {"on_each_member's_sign": {"agree": 3, "disagree": 0}, "on_each_pair's_order": {"agree": 2, "disagree": 0, "too_close_to_tell": 1}}}, "activation_over_the_host's_own_atom_eV": null}}, "hops": [{"hop": 1, "cell": 1, "between_sites_of": "Ta", "no_binding": "The guest's places with and without the vacancy are 1.1 Å apart, so the difference between two sites might count as binding.", "barrier_eV": {"r²SCAN": 0.72, "PBEsol": 0.52, "RPBE": 0.71}, "end_over_start_eV": {"r²SCAN": -0.93, "PBEsol": -0.93, "RPBE": -0.84}, "substitution_energy_eV": {"r²SCAN": 0.49, "PBEsol": 0.7, "RPBE": 0.37}, "barrier_of_the_host's_own_atom_eV": {"r²SCAN": 0.29, "PBEsol": 0.47, "RPBE": 0.35}, "vacancy's_formation_energy_with_no_guest_eV": {"r²SCAN": 2.66, "PBEsol": 2.77, "RPBE": 2.37}, "log10_of_the_hop's_rate_per_s": {"100 °C": {"r²SCAN": 3.1, "PBEsol": 5.9, "RPBE": 3.3, "spread": 2.8}, "400 °C": {"r²SCAN": 7.7, "PBEsol": 9.3, "RPBE": 7.8, "spread": 1.6}}, "in_r²SCAN": {"with_no_vacancy": {"distance_from_the_site_Å": 0.9, "neighbours": {"N": {"count": 2, "shortest_Å": 1.67, "mean_Å": 1.7}, "Ta": {"count": 7, "shortest_Å": 2.69, "mean_Å": 2.8}}, "charge_e": null, "moment_μB": 0.0}, "at_the_start": {"neighbours": {"N": {"count": 3, "shortest_Å": 1.62, "mean_Å": 1.66}, "Ta": {"count": 4, "shortest_Å": 2.55, "mean_Å": 2.72}}, "charge_e": null, "moment_μB": 0.0, "atoms_near": "N 1.02 0.88 -0.91; N 0.13 -0.76 1.45; N -1.31 -0.06 -1.11; Ta -0.88 2.11 -1.13; Ta 0.15 -0.64 -2.51; N 1.54 -1.81 -1.37; Ta 1.54 -2.16 0.86; Ta -2.89 -0.48 0.13; Ta -1.47 0.31 2.80; Ta -1.45 -2.34 1.60; Ta 3.01 -0.28 -1.12; N -2.78 1.13 1.51; Ta 1.57 -0.17 2.99; N 0.19 1.35 3.31"}, "at_the_top": {"neighbours": {"N": {"count": 2, "shortest_Å": 1.73, "mean_Å": 1.91}, "Ta": {"count": 4, "shortest_Å": 2.59, "mean_Å": 2.73}}, "charge_e": null, "moment_μB": 0.0, "atoms_near": "N 0.00 -0.65 -1.60; N 1.01 1.54 1.00; N -0.67 -0.16 2.35; Ta 2.54 0.20 0.45; Ta -1.81 0.51 -1.80; Ta 0.54 2.64 -0.64; Ta 0.79 -1.63 2.32; N 2.24 1.42 -1.50; Ta 1.99 -1.74 -1.64; Ta 0.90 0.77 -2.92; N -0.62 -2.79 1.35; Ta 0.93 1.13 2.97; Ta -2.31 -1.35 2.10; N -2.47 -1.47 -1.97"}, "moving_most_across_the_top": "the guest", "at_the_end": {"neighbours": {"N": {"count": 2, "shortest_Å": 1.73, "mean_Å": 1.77}, "Ta": {"count": 4, "shortest_Å": 2.56, "mean_Å": 2.66}}, "charge_e": null, "moment_μB": 0.0}, "jump_Å": 3.45, "neighbours_left_behind": 7, "other_atoms_that_moved_over_1_Å": [], "band": [[0.0, 0.0], [0.4, 0.33], [1.0, 0.22], [1.2, 0.38], [1.5, 0.44], [1.7, 0.47], [1.9, 0.8], [2.2, 0.41], [2.6, -0.27], [3.0, -0.78], [3.5, -0.92]], "other_bands'_tops_eV": ["0.89"], "moved_with_spin": false, "rise_in_the_cell's_pressure_from_start_to_top_GPa": -0.11, "estimated_change_at_a_relaxed_volume_eV": {"barrier": -0.01}}}, {"hop": 2, "cell": 1, "between_sites_of": "Ta", "no_binding": "The guest's places with and without the vacancy are 1.3 Å apart, so the difference between two sites might count as binding.", "barrier_eV": {"r²SCAN": 0.68, "PBEsol": 0.53, "RPBE": 0.5}, "end_over_start_eV": {"r²SCAN": -0.14, "PBEsol": -0.29, "RPBE": -0.2}, "substitution_energy_eV": {"r²SCAN": 0.69, "PBEsol": 0.78, "RPBE": 0.52}, "barrier_of_the_host's_own_atom_eV": {"r²SCAN": 1.17, "PBEsol": 1.09, "RPBE": 1.15}, "vacancy's_formation_energy_with_no_guest_eV": {"PBEsol": 1.79, "RPBE": 1.34}, "log10_of_the_hop's_rate_per_s": {"100 °C": {"r²SCAN": 3.7, "PBEsol": 5.8, "RPBE": 6.2, "spread": 2.5}, "400 °C": {"r²SCAN": 8.0, "PBEsol": 9.2, "RPBE": 9.4, "spread": 1.4}}, "in_r²SCAN": {"with_no_vacancy": {"distance_from_the_site_Å": 0.7, "neighbours": {"N": {"count": 3, "shortest_Å": 1.68, "mean_Å": 1.74}, "Ta": {"count": 4, "shortest_Å": 2.53, "mean_Å": 2.6}}, "charge_e": null, "moment_μB": 0.0}, "at_the_start": {"neighbours": {"N": {"count": 3, "shortest_Å": 1.64, "mean_Å": 1.69}, "Ta": {"count": 7, "shortest_Å": 2.6, "mean_Å": 2.79}}, "charge_e": null, "moment_μB": 0.0, "atoms_near": "N 1.41 -0.43 -0.71; N -1.33 0.75 -0.69; N -0.61 -0.66 1.52; Ta -0.33 2.57 -0.22; Ta -1.40 -2.29 0.53; Ta 0.14 1.17 2.47; Ta -2.40 0.67 1.22; Ta 2.66 -0.06 0.96; Ta -0.49 1.11 -2.66; Ta 2.09 1.33 -1.58; N -1.69 -2.12 -1.47; Ta 2.06 -2.27 -1.14; N -1.31 2.55 1.79; Ta 0.51 -2.04 2.78"}, "at_the_top": {"neighbours": {"N": {"count": 1, "shortest_Å": 1.63, "mean_Å": 1.63}, "Ta": {"count": 5, "shortest_Å": 2.43, "mean_Å": 2.63}}, "charge_e": null, "moment_μB": 0.0, "atoms_near": "N 1.15 0.28 1.12; Ta -1.05 2.03 -0.82; N -2.07 -1.25 0.44; Ta 1.75 -1.61 0.80; Ta 1.58 2.09 0.29; Ta -2.40 -0.28 -1.29; N -1.91 1.62 1.23; N 2.32 -1.10 -1.16; Ta -0.68 -2.76 -0.02; N -0.93 -2.04 -2.01; Ta -1.57 -1.23 2.39; Ta 1.13 -2.16 -2.34"}, "moving_most_across_the_top": "the guest", "at_the_end": {"neighbours": {"N": {"count": 2, "shortest_Å": 1.71, "mean_Å": 1.74}, "Ta": {"count": 6, "shortest_Å": 2.54, "mean_Å": 2.85}}, "charge_e": null, "moment_μB": 0.0}, "jump_Å": 3.77, "neighbours_left_behind": 9, "other_atoms_that_moved_over_1_Å": [], "band": [[0.0, 0.0], [0.7, 0.3], [1.2, 0.29], [1.3, 0.41], [1.5, 0.43], [2.1], [3.0, 0.29], [3.2, 0.24], [3.8, -0.03]], "moved_with_spin": false, "rise_in_the_cell's_pressure_from_start_to_top_GPa": 0.2, "estimated_change_at_a_relaxed_volume_eV": {"barrier": 0.01}}}, {"hop": 3, "cell": 2, "between_sites_of": "Ta", "no_binding": "Beside the vacancy the guest led to an arrangement that is lower for the host's own atom too, and that gain would count as binding.", "doubts": ["Some of these results are doubtful; see the notes after them."], "barrier_eV": {"r²SCAN": 1.19, "PBEsol": 1.0, "RPBE": 1.03}, "end_over_start_eV": {"r²SCAN": 0.22, "PBEsol": 0.16, "RPBE": 0.21}, "substitution_energy_eV": {"r²SCAN": 0.42, "PBEsol": 0.41, "RPBE": 0.39}, "barrier_of_the_host's_own_atom_eV": {"r²SCAN": 0.72, "PBEsol": 0.58, "RPBE": 0.71}, "vacancy's_formation_energy_with_no_guest_eV": {"r²SCAN": 1.71, "PBEsol": 1.98, "RPBE": 1.4}, "log10_of_the_hop's_rate_per_s": {"100 °C": {"r²SCAN": -3.2, "PBEsol": -0.6, "RPBE": -1.0, "spread": 2.6}, "400 °C": {"r²SCAN": 4.2, "PBEsol": 5.7, "RPBE": 5.4, "spread": 1.5}}, "in_r²SCAN": {"with_no_vacancy": {"distance_from_the_site_Å": 0.4, "neighbours": {"N": {"count": 1, "shortest_Å": 1.75, "mean_Å": 1.75}, "Ta": {"count": 7, "shortest_Å": 2.6, "mean_Å": 2.76}}, "charge_e": null, "moment_μB": 0.0}, "at_the_start": {"neighbours": {"N": {"count": 1, "shortest_Å": 1.67, "mean_Å": 1.67}, "Ta": {"count": 6, "shortest_Å": 2.72, "mean_Å": 2.81}}, "charge_e": null, "moment_μB": 0.0, "atoms_near": "N 1.20 -0.98 -0.63; N -1.86 -1.44 -1.22; Ta 0.53 -2.65 0.36; Ta 0.10 -0.74 -2.64; Ta -2.29 -1.43 0.82; Ta -0.37 2.72 -0.68; Ta 2.65 0.56 -0.89; Ta -2.44 0.55 -1.44; N -0.77 2.60 1.60; Ta -0.38 -0.95 3.13; Ta -2.72 1.36 1.46; N -2.41 2.38 -0.37"}, "at_the_top": {"neighbours": {"Ta": {"count": 5, "shortest_Å": 2.52, "mean_Å": 2.69}}, "charge_e": null, "moment_μB": 0.0}, "moving_most_across_the_top": "the guest", "at_the_end": {"neighbours": {"N": {"count": 1, "shortest_Å": 1.7, "mean_Å": 1.7}, "Ta": {"count": 7, "shortest_Å": 2.52, "mean_Å": 2.72}}, "charge_e": null, "moment_μB": 0.0}, "jump_Å": 3.06, "neighbours_left_behind": 6, "other_atoms_that_moved_over_1_Å": [], "band": [[0.0, 0.0], [0.7, 0.22], [1.2, 0.34], [1.6, 0.77], [2.1, 1.13], [2.4, 1.07], [2.5, 1.04], [2.8, 0.84], [3.1, 0.42]], "other_bands'_tops_eV": ["1.27"], "moved_with_spin": false, "rise_in_the_cell's_pressure_from_start_to_top_GPa": 0.08, "estimated_change_at_a_relaxed_volume_eV": {"barrier": 0.0}}, "notes_on_the_results": {"doubts": ["At the end, the guest lies over 1 Å from its place in the hop of the host's own atom."]}}, {"hop": 4, "cell": 3, "between_sites_of": "Ta", "no_barrier": "The guest hardly rests at its start, as its path rises by under 0.05 eV, on the band or in the single points.", "no_binding": "The guest's places with and without the vacancy are 1.2 Å apart, so the difference between two sites might count as binding.", "substitution_energy_eV": {"r²SCAN": 1.34, "PBEsol": 1.52, "RPBE": 1.18}, "barrier_of_the_host's_own_atom_eV": {"r²SCAN": 0.5, "PBEsol": 0.61, "RPBE": 0.48}, "vacancy's_formation_energy_with_no_guest_eV": {"PBEsol": 2.78, "RPBE": 2.59}, "in_r²SCAN": {"with_no_vacancy": {"distance_from_the_site_Å": 0.8, "neighbours": {"N": {"count": 3, "shortest_Å": 1.71, "mean_Å": 1.75}, "Ta": {"count": 5, "shortest_Å": 2.54, "mean_Å": 2.8}}, "charge_e": null, "moment_μB": 0.0}, "at_the_start": {"neighbours": {"N": {"count": 3, "shortest_Å": 1.66, "mean_Å": 1.74}, "Ta": {"count": 4, "shortest_Å": 2.53, "mean_Å": 2.74}}, "charge_e": null, "moment_μB": 0.0, "atoms_near": "N -0.79 -1.21 0.82; N 1.75 0.21 -0.14; N -0.73 -0.04 -1.64; Ta 1.48 -0.72 -1.92; Ta -0.85 -2.13 -1.07; N -1.82 1.87 0.77; N 0.88 2.68 0.55; Ta 2.17 1.41 1.40; Ta -2.68 -0.09 1.28; Ta 0.90 -2.62 1.44; Ta -2.32 1.75 -1.32; Ta -0.22 1.17 -3.29"}}}], "run_times": ["r²SCAN relaxations and elastic bands in our DFT code, for a hop into a vacancy, 4 runs (107 atoms): 40 to 65 s each on one H200.", "searches for lower electronic states, and single points in r²SCAN, PBEsol and RPBE, in our DFT code, 6 runs (107 to 108 atoms): 59 to 171 s each on one H200.", "a search for paths on the learned potential PET-MAD-S 1.6, 4 runs (107 atoms): 695 to 761 s each on 4 vCPUs (AMD EPYC).", "r²SCAN relaxations and elastic bands in our DFT code, for a hop into a vacancy, 4 runs (107 atoms): 76 to 104 s each on one H100.", "searches for lower electronic states, and single points in r²SCAN, PBEsol and RPBE, in our DFT code, 9 runs (107 to 108 atoms): 56 to 172 s each on one H100.", "r²SCAN relaxations in our DFT code, of a guest on the host's site, 4 runs (108 atoms): 359 to 393 s each on 8 vCPUs (AMD EPYC, Intel Xeon).", "r²SCAN relaxation of an element's crystal in our DFT code, 2 runs (1 to 2 atoms): 7 to 11 s each on 8 vCPUs (AMD EPYC).", "PBEsol relaxation of an element's crystal in our DFT code, 2 runs (1 to 2 atoms): 6 to 8 s each on 8 vCPUs (AMD EPYC).", "RPBE relaxation of an element's crystal in our DFT code, 2 runs (1 to 2 atoms): 6 to 9 s each on 8 vCPUs (AMD EPYC)."]}